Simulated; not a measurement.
{"formula": "V(BF4)F", "space_group": "C2/c", "property": "magnetic ground state among collinear orders", "method": {"name": "r²SCAN+U (U = 1 eV on V)", "program": "dft", "known_error": "On oxides and halides with a U in our tests, it told rightly whether a magnet has a net moment or is an antiferromagnet in 158 of 184, missed measured ordered moments by 0.3 μB on average, and gave an order to 10 of 11 that really have none. Its competing phases and elements may have used one too. Put on one zero, their energies agreed within 0.13 meV per atom in nine of ten, but about one magnetic run in fifty ended in another state."}, "notes": ["The moments are spins alone, and a site's is that within a sphere whose radius is about 0.4 of its atom's shortest bond.", "In our tests on five chlorides and bromides, the gap in r²SCAN with a U was up to 1.5 eV too narrow. We have tested no fluoride, whose gap may be several eV too narrow."], "caution": "Some of these results are doubtful; see the notes after them.", "structure": {"cell": {"a": 7.015, "b": 7.951, "c": 7.423, "beta": 117.48}, "sites": [["V", "4a", 0, 0, 0], ["B", "4e", 0, 0.3422, 0.25], ["F", "4e", 0, 0.9057, 0.25], ["F", "8f", 0.0793, 0.2409, 0.1451], ["F", "8f", 0.1653, 0.4437, 0.3891]], "relaxed_in": "r²SCAN+U (U = 1 eV on V)", "starting_structure": "a calculated one from the Alexandria database"}, "values": {"magnetic_order": "antiferromagnetic", "kind_of_order_is_decided_in_this_method": true, "net_moment_μB_per_formula_unit": 0.0, "site_moments_μB": {"V": [2.22, -2.22]}, "list_of_orders": [{"order": "spins opposed in all of the V–V pairs at 3.71 Å, half at 5.30 Å and half at 5.47 Å", "energy_meV_per_magnetic_atom": -2.4}, {"order": "spins opposed in all of the V–V pairs at 3.71 Å, all at 5.30 Å and none at 5.47 Å", "energy_meV_per_magnetic_atom": -2.3}, {"order": "the ground state's order (spins opposed in all of the V–V pairs at 3.71 Å, none at 5.30 Å and all at 5.47 Å)", "energy_meV_per_magnetic_atom": -2.3}, {"order": "spins opposed in half of the V–V pairs at 3.71 Å, half at 5.30 Å and none at 5.47 Å", "energy_meV_per_magnetic_atom": -1.1}, {"order": "parallel spins", "energy_meV_per_magnetic_atom": 0}]}, "ground_state": {"method": "r²SCAN+U", "program": "dft", "energy_above_hull_meV_per_atom": 26}, "notes_on_the_results": {"notes": ["By their coarse meshes of k-points, the list's energies can be several meV off.", "Spins are opposed in all of the V–V pairs at 3.71 Å and in none at 5.30 Å. The spins form alternating (001) layers, 3.3 Å apart.", "This is the lowest state found from 11 collinear starts. The list's distances and energies, per V, are from rougher runs with fewer k-points, on the structure relaxed from parallel spins. With the full k-points, and relaxed only where that promised a gain, this state lies 2.3 meV per V below parallel spins. Relaxing this order promised next to no gain, so its structure is the one to which the parallel start relaxed. The order that is lowest in the list has no final run to set against this one, so the pattern of the opposed spins is in doubt. In rougher runs, whose k-points may differ, another magnetic order has nearly the lowest one's energy, and a gap in r²SCAN+U that is about 0.4 eV narrower. The list leaves out further states, from −1.1 up."]}}